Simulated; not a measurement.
{"formula": "K3Cd2PuO6", "space_group": "C2/m", "property": "refractive index and optical absorption", "method": {"name": "r²SCAN by independent particles, moved to HSE06's gap, without excitons, local fields, phonons or spin–orbit coupling", "program": "dft", "known_error": "We have no test on magnets, and in our tests on 54 other crystals with direct gaps over 1.2 eV, it missed the refractive index measured below the gap by 3% on average."}, "notes": ["Spin–orbit coupling, which is left out, splits a partly filled f shell, and may change the gap and this spectrum markedly.", "The onsets share the error of HSE06's gap. We have no test on such magnets, and in our tests on four magnetic dioxides of actinides HSE06 missed the measured gap by 0.3 eV on average.", "The remaining notes are on the crystal's structure and ground state.", "A partly filled 5f shell has several states in r²SCAN, and a calculation can end in one that is up to 0.1 eV per atom above the lowest, with another gap and another ranking of the magnetic orders.", "r²SCAN puts the filled 5f levels of plutonium too high and the empty ones too low, so the real gap may be much wider than r²SCAN's, as it was by 1.5 to 2 eV in our tests of three dioxides.", "r²SCAN can choose the wrong magnetic order, or give one to a crystal that really has none."], "caution": "Some of these results are doubtful; see the notes after them.", "structure": {"cell": {"a": 5.869, "b": 10.213, "c": 6.464, "beta": 107.21}, "sites": [["K", "2a", 0, 0, 0], ["K", "4g", 0, 0.3233, 0], ["Cd", "4h", 0, 0.1665, 0.5], ["Pu", "2d", 0, 0.5, 0.5], ["O", "4i", 0.2614, 0, 0.6985], ["O", "8j", 0.2199, 0.3463, 0.6943]], "relaxed_in": "r²SCAN", "starting_structure": "a calculated one from the Alexandria database"}, "values": {"refractive_index_at_long_wavelengths": 1.91, "electronic_permittivity": 3.64, "refractive_index_at_589_nm": 1.95, "refractive_index_at_589_nm_by_polarisation": {"nearly perpendicular to the ab plane": 1.89, "at 5° from b": 1.97, "at 8° from a": 1.98}, "birefringence_at_long_wavelengths": 0.081, "birefringence_at_589_nm": 0.091, "abbe_number": 30, "onset_of_direct_absorption_at_1_per_μm_eV": 3.74, "onset_above_band_gap_eV": 0.82, "onset_of_direct_absorption_at_10_per_μm_eV": 5.59, "direct_absorption_at_589_nm_per_μm": 0, "efficiency_of_an_ideal_solar_cell_0.5_μm_thick_by_direct_absorption_percent": 1.1}, "ground_state": {"method": "r²SCAN", "program": "dft", "energy_above_hull_meV_per_atom": 4, "magnetic_order": "antiferromagnetic"}, "notes_on_the_results": {"notes": ["Every transition is moved up by 1.68 eV, which makes the least direct gap 2.97 eV, as in HSE06. The band gap in HSE06 is 2.92 eV, and without phonons nothing is absorbed between the two.", "The transition across r²SCAN's least direct gap is forbidden or nearly so: its Kane energy 2|p|²/m is under 0.01 eV. No transition at that point up to 3.0 eV higher has a mean Kane energy of 1 eV.", "Direct absorption that is under 1 per μm, but can still matter in a thick piece, begins at the least direct gap of 2.97 eV.", "Some polarisation reaches 1 per μm at 3.08 eV, but from 3.20 to 3.71 eV none does, and only at 4.43 eV do they all. The first polarisation lies at 28° from b and the last at 29° from c, 89° apart. In between, the strongest absorption falls back to 0.00 per μm, at 3.35 eV.", "Up to 10 eV, the mean ε₂, smoothed by 0.1 eV, has 5 peaks, of which the lowest in energy and the most prominent are 0.27 at 3.9 eV, 4.6 at 6.3 eV, 4.4 at 7.3 eV and 2.9 at 8.8 eV.", "Sunlight (AM1.5G) offers 2.3 mA/cm² above the band gap of 2.92 eV, of which a film 500 nm thick on a mirror, with no reflection at its front, absorbs 0.5 by direct transitions. With only the radiative loss of a perfect absorber with that gap, a film's efficiency would be 1.1%. That is as uncertain as the absorption near the edge.", "The shift exceeds the gap that it corrects, so the strength of the absorption near the edge is uncertain. Where that absorption is strong, the index is uncertain too, even at long wavelengths. In a magnet one shift for all transitions is crude, and those within an ion's own shell, which colour many such crystals, are missing. With Pu, spin–orbit coupling could lower the edge by anything from almost nothing to about 1.2 eV, and no value from this spectrum is corrected for that. If p, d or f levels of Pu form a band edge, spin–orbit coupling mixes them, which can brighten a weak or forbidden transition, though not one that parity forbids, and can shrink the spread between polarisations. r²SCAN misplaces the f levels of Pu, so the transitions from or to them are unreliable.", "A weaker band lies below the main absorption, and the onset at 1 per μm may be either's.", "The remaining notes are on the crystal's structure and ground state.", "The ground state's moments on plutonium are the spins alone, without the orbital moments that spin–orbit coupling brings. The real moments on plutonium, and their order, may be quite different, or they may vanish."]}, "run_times": {"this_property": ["HSE06 single point with band energies, 2 runs (24 atoms, 24 k-points, bands at 5 k-points, spin-polarised): 39 to 63 min each on 16 vCPUs.", "PBEsol+U single point, 2 runs (24 atoms, 8 k-points, spin-polarised): 10 to 38 s each on 4 vCPUs (AMD EPYC).", "PBEsol+U search for the lowest filling of the orbitals (24 atoms, 8 k-points, spin-polarised, light settings): 56 s on 4 vCPUs (AMD EPYC).", "HSE06 single point with band energies, with its SCF unconverged (24 atoms, 24 k-points, bands at 5 k-points, spin-polarised): 5.6 min on 16 vCPUs (Intel Xeon).", "r²SCAN single point with independent-particle optics, with its SCF unconverged (24 atoms, 120 k-points, 101 empty bands, spin-polarised): 8.1 min on 16 vCPUs (Intel Xeon).", "r²SCAN single point with independent-particle optics, 2 runs (24 atoms, 120 k-points, spin-polarised): 3.9 min (1 k-point for the optics, 56 empty bands) and 19 min (101 empty bands, k·p interpolation between the k-points) on 32 vCPUs (AMD EPYC).", "Together these used 43 vCPU-hours."]}}